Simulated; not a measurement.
{"film": "Ru", "face": "Ru(0001)", "precursor": "Ru(MeCp)2", "co_reactants": ["N2O"], "abbreviations": {"MeCpH": "1-methylcyclopentadiene, C6H8", "MeCp": "methylcyclopentadienyl, C6H7"}, "about": "A calculated cycle of thermal atomic layer deposition (ALD), in growth on one face of the film itself, so it says nothing of nucleation on another material. Its values are calculated, and use a measurement only where they say so. The precursor and the process may never have been tried, and volatility wasn't calculated. * marks an adsorbed species, (g) a gas and (s) a solid. Formulas show which atoms are joined, and no multiple bonds.", "caveat": "In rev-vdW-DF2's tests of this slab with Cl, CO and an adatom, a finer k-mesh than the energies' moved an energy of adsorption by up to 0.01 eV (0.5%), a wider cell (where the site was the same) by 0.01 eV (0.6%), and more held layers by 0.07 eV (3.3%), where the percentages are of those energies' mean size.", "series": ["Thermal ALD on Ru(0001) with N2O, in which the metal's precursor changes", "Thermal ALD on Ru(0001) from Ru(MeCp)2, in which the co-reactant changes", "Thermal ALD from Ru(MeCp)2 and N2O, in which the film or its face changes"], "conditions": "Ru(MeCp)2 at 10 Pa for 2 s, then N2O at 100 Pa for 10 s, each followed by 5 s in vacuum.", "method": {"slab": "The slab was cut from the crystal at rev-vdW-DF2's lattice (a = 2.711, c = 4.276 Å), and is 6.4 Å thick, with its lowest 50% of atoms held.", "dft": "Plane-wave PAW DFT in our DFT code. Each adsorbed fragment and each step was calculated alone on a slab about 11 to 14 Å wide. Learned potentials proposed poses and paths, and rev-vdW-DF2 gave the structures and the adsorbates' harmonic vibrations. r²SCAN+rVV10, optB88-vdW and RPBE are single points on those. optB88-vdW is close kin to rev-vdW-DF2, so their agreement shows little. RPBE has no dispersion, and can leave a molecule unbound on those structures, which acts as a false barrier to its landing, so its kinetics means little for bulky precursors.", "network": "The steps were listed by rule: the loss of each ligand, the scissions of small fragments, chosen transfers of H and of ligands, and the ways to volatile products. A step outside that list may be faster. A metal complex or silane that any of our cycles doses is taken only in the pose in which it lands, even where a step makes it on the face. Some have a form that is lower by 0.2 to about 2 eV, so such a step can be far too slow. A larger ligand breaks down only by the one or two routes that a rough search with the learned potential PET-MAD found easiest, and takes H in one order. That choice matters: for one Ru precursor, adding other cycles' carbon fragments cut the growth 7 to 600 times, and the precursor's own deposition thousands of times.", "rates": "Harmonic transition-state theory, on the adsorbates' own modes less a saddle's lowest, with those under 50 cm⁻¹ raised to that, and ideal gases with their full entropy. There's no tunnelling, and equivalent paths count once. Diffusion and a molecule's landing in its adsorbed state are assumed to have no barrier. An atom joins or leaves a solid, with no barrier, as a bare adatom. On a flat face a lone one usually lies well above the solid, so the last ligand may leave more easily at a real step or island. A metal atom can also do so with one of the face's O, as at a kink, and in a further run with one halogen. Either can give etching, which may or may not be real. Where DFT's layers of a compound film's own elements, or of Al or Zn, gather into islands, atoms also pass straight between those and the solids, which can speed etching as well as growth, though a step's values are a lone adatom's. Other atoms first have to leave theirs.", "simulation": "Our own mean-field rate equations, with 15 sites a nm² and nothing fitted to measurements, ran from the clean face for up to 100 cycles. Residues can go on building up for thousands, so even a growth that isn't marked as still changing may later fall, or stop. By-products never return, one with a metal, Si or B but no C or H leaves no faster than its vapour pressure in that functional allows (where it isn't also a reactant, and the calculated solids and 100 Pa of O2 can make it up; RPBE's is often many powers of ten above the others', and can give false etching), and the face keeps its structure. In a cycle, residues stay on top and block the face, and a solid that their chemical potentials favour is only noted. The precursor was also run by itself, on the steps that all its cycles on this face share, and once more with its metal's carbides, nitrides, oxides and phosphides free to grow and one atomic layer of the film within reach. Any carbon of its own can also become graphite, with no barrier, in a third such run, and in no other. In those three its own O, and its N except on a nitride, are crowded as its other fragments are. No other solid has a surface of its own, so the model can miss the growth of an oxide that ends a real window. The cycles ended sooner only where they repeated exactly, or were very slow to integrate. Any others are marked as still changing if their deposit varied by over 5% plus 0.005 atoms a nm² in the last 30, unless they swing. A swing's mean can depend on the time steps. Bare foreign adatoms that are under 1e-20 a site name no solid, unless the face also holds islands of them, or bare carbon chains.", "crowding": "A fragment's binding weakens as in DFT's layers of it, or of one with the same two or more atoms other than H, and steeply beyond the densest, which a small cell can make too sharp for a large ligand. Any other, and NH3, is raised by the layer's spreading pressure times its van der Waals footprint, and if it's volatile by at most its binding. Any attraction in DFT's layers is left out, unless single atoms gather into islands. A gas with a calculated vapour pressure counts as volatile above 1e-4 Pa, a sharp switch that can itself start or stop the growth. Only this cycle's own layers lend their curves, so another cycle on this face may crowd the same fragment differently. A molecule that may lie on top of the layer takes almost no room, so one that evaporates slowly can pile up past a layer. A metal complex's saddle is raised as its reactants are, and any other by the mean of its two sides. There are no hydrogen bonds between unlike species, so NH3 and H2O are hindered too much. In 5678 of our rev-vdW-DF2 calculations of a fragment or a saddle in a layer of another, made after this rule was chosen, the mean rise was 0.52 eV, and 0.80 eV by this rule, whose mean error was 0.50 eV (77% of the rises' mean size). 40% of those layers were of O, CO, Cl or F, and 75% on pure metals. A full layer can jam, since a step's products need their whole size in it, which can give a false lack of growth. Growth can be very sensitive to those sizes: making one residue 7% smaller cut one cycle's a hundredfold, and giving fragments that differ only in H their own sizes, in place of one, moved some onsets by over 200 K, in several functionals alike. The model also assumes that H crowds only H, that bare metal atoms crowd only each other, that a co-reactant's own O, N, halogen, Si, B, Al or Zn species crowd only each other (but for O beside a halide or oxide precursor), and that all the rest crowd each other. In DFT's layers those groups do crowd each other. The assumption stands in for a real layer's defects and for reactions on top of it, so the groups' amounts can add up to more than a real face holds. One further run has a single group. Where a layer was calculated in two cells, and its lone fragment binds more strongly in the wider one than in the narrower, that gain is left out, as is any smaller repulsion."}, "checks_against_measurements": ["This model missed our pass mark against published processes (70% of each outcome right, and temperatures within 50 K, better than guessing their median and 75% in order). So did an earlier version, whose cases guided its changes. It ran at its own doses, on flat faces, and is fitted to no case, but wasn't built blind to any. Growth counted, self-limited or not, at any temperature that the paper tried, unless one foreign solid stayed favoured. The figures are rev-vdW-DF2's. Its new cases are too few for a pass. Of 6 processes that grew the metal, it grew it in 3, but all of those are just old cases with one more dose. In 6 that grew an oxide or a nitride, it grew no metal, but nothing else either. For 7 precursors, its temperatures of decomposition were a mean 219 K from the published ones (42% of the absolute temperature; +162 K with its sign), or 120 K (23%; +40 K) if their carbon can become graphite, against 85 K for guessing their median. Many of the published ones are only upper bounds, and one is disputed. On the old cases, which are no test of the changes, it grew the metal in 19 of the 24 that did (RPBE in 4, and rev-vdW-DF2 in 2 if every adsorbate crowds every other), and wrongly in 3 of the 11 that didn't. It was off by 78 K (16%; +58 K) in 18 lowest reported temperatures of growth, against 47 K for guessing, and by 267 K (50%; +255 K) in 8 of decomposition, or 126 K (24%; +37 K) with graphite, against 86 K. Temperatures outside 50 to 650 °C count as those ends, and without graphite 9 of the 15 precursors didn't decompose below 650 °C. Most of the processes that grew the metal burn the ligands of Ru, Rh or Ir, and none confirms the model's growth from a chloride, or of a silicide or an aluminide.", "Against the tabulated enthalpies of 26 whole reactions of 12 precursors (halides, carbonyls and RuO₄), for each molecule of precursor, the mean absolute error was 1.57 eV (47% of the mean size) in rev-vdW-DF2, 1.59 (47%) in r²SCAN+rVV10, 1.94 (57%) in optB88-vdW and 1.76 (52%) in RPBE. Every one was too far uphill in every method, so the methods' spread doesn't show this error. VASP repeated three of them in all but RPBE, and was a further 0.05 to 0.36 eV uphill (2% to 13% of the error). In rev-vdW-DF2, 93 differences between them of over 0.3 eV (5.1 on average) were 15% off, and 95% had the right sign. So rev-vdW-DF2 missed our pass mark (0.5 eV and 15%). For 3 that burn two precursors' ligands, the mean absolute error was 5.53 eV (8.9% of the mean size) in rev-vdW-DF2, 4.46 (7.1%) in r²SCAN+rVV10, 5.67 (9.1%) in optB88-vdW and 4.88 (7.8%) in RPBE. So rev-vdW-DF2 missed our pass mark (the same).", "Against 15 barriers of small molecules on Ru, Rh, Ir and NiAl, derived from measurements (three are those of functionals that match molecular beams, one of them RPBE), the mean absolute error was 0.41 eV (46% of the mean size) in rev-vdW-DF2, 0.50 (55%) in r²SCAN+rVV10, 0.35 (39%) in optB88-vdW and 0.16 (18%) in RPBE. On average rev-vdW-DF2 put the 7 from the gas 0.56 eV (77%) too low, the 5 splittings on the surface 0.29 eV (31%) too low and the 3 recombinations 0.28 eV (22%) too high. In rev-vdW-DF2, 29 differences between them of over 0.2 eV (0.87 on average) were 58% off, and 86% had the right sign. So rev-vdW-DF2 missed our pass mark (0.2 eV and 25%, with differences under 50% off and 85% right in sign). RPBE met it. Trends between faces are barely tested. No measured case had a halogen, a precursor or a large ligand, or was on Mo or a silicide.", "Against 9 binding energies of H, O and small molecules on Ru, Rh and Ir, derived from measurements, the mean absolute error was 0.33 eV (29% of the mean size) in rev-vdW-DF2, 0.49 (43%) in r²SCAN+rVV10, 0.33 (29%) in optB88-vdW and 0.29 (25%) in RPBE. In rev-vdW-DF2, all of them were too strong. RPBE's error is mostly that of NH₃ and two alkanes, which it binds too weakly or not at all. In rev-vdW-DF2, 7 differences between them of over 0.2 eV (0.61 on average) were 25% off, and 100% had the right sign. So rev-vdW-DF2 missed our pass mark (0.2 eV and 25%, with differences under 50% off and 85% right in sign). Trends between faces are barely tested. No measured case had a halogen, a precursor or a large ligand, or was on Mo or a compound."], "this_network": {"fragments": 93, "steps": {"with a saddle": 150, "with no saddle on their lowest proposed path": 4, "with an estimated top": 4}, "layers": 17}, "how_steps_are_given": "Each functional's list is the reaction energy and the barrier (electronic, in eV), and log10 of the rate constant per second at 200, 300 and 400 °C. All are for the bare face, and count from reactants that lie apart, so crowding changes them. A rate is the constant times each reactant's coverage, and a landing's is for one site at its dose's pressure. The bonds and the prefactor are rev-vdW-DF2's, and the prefactor goes with the electronic barrier at 300 °C. The lists of fastest steps rank only scissions, chosen transfers and desorption, and not additions or most other reverse steps, which may be faster.", "cycle": {"simulation": "rev-vdW-DF2's at 375 °C", "outcome": "self-limited growth", "its last cycle's balance for each Ru atom, to two figures, without traces but with side reactions, which an endless supply of gas can make huge": "Ru(MeCp)2(g) + 22 N2O(g) → Ru(s) + 10 CO2(g) + 0.28 HCN(g) + 1.3 CO(g) + 6.7 H2(g) + 22 N2(g) + 0.28 NO(g) + 0.15 H2O(g)", "route": "One closed route along that cycle's net flows, for one unit of Ru. Others run beside it, so its net reaction needn't be the balance.", "net": {"reaction": "Ru(MeCp)2(g) + 24 N2O(g) → Ru(s) + 12 CO2(g) + 7 H2(g) + 24 N2(g)", "electronic energy, and free energy at 200, 300 and 400 °C with each gas at 1 bar, in eV": {"rev-vdW-DF2": [-53.92, -68.26, -70.77, -73.35], "r²SCAN+rVV10": [-56.08, -70.42, -72.94, -75.51], "optB88-vdW": [-56.35, -70.69, -73.21, -75.78], "RPBE": [-56.22, -70.56, -73.08, -75.65]}, "agreement": "The functionals agree on the sign at 300 °C, where they differ by up to 2.44 eV, or 3% of its mean size.", "by_other_methods": {"about": "Enthalpy at 298 K, partly from measurement. The gases and the solid's free atoms are in each method, in Gaussians, with rev-vdW-DF2's vibrations. The atoms condense by their elements' measured enthalpies of sublimation (CRC Handbook, 2000), and a compound forms from its elements in rev-vdW-DF2. It has no spin–orbit coupling, whose lowering of a heavy atom would put deposition further downhill. No rate or simulation uses it. Against the tabulated enthalpies of 12 reductions of gaseous halides and oxides by H₂, the mean absolute error was 0.46 eV (20% of the mean size) in ωB97M-V, 0.55 (23%) in ωB97M(2) and 0.35 (15%) in CCSD(T). So ωB97M-V missed our pass mark (0.5 eV and 15%). On the 26 reactions by which the slabs' methods were checked, the mean absolute error was 0.72 eV (21% of the mean size) in ωB97M-V, 0.85 (25%) in ωB97M(2) and 0.32 (9.4%) in CCSD(T). On the 3 that burn ligands, the mean absolute error was 1.68 eV (2.7% of the mean size) in ωB97M-V, 1.68 (2.7%) in ωB97M(2) and 0.32 (2.1%) in CCSD(T) (on the 1 that gave a value). No scored case had Rh or Ir.", "enthalpy_at_25_°C_eV": {"CCSD(T)": -71.68, "ωB97M-V": -71.75, "ωB97M(2)": -70.46}}}, "doses": [{"dose": "Ru(MeCp)2", "sum": "Ru(MeCp)2(g) + 8 O* → Ru(s) + 2 CCHCHC* + 4 CO2(g) + 5 H2(g)", "steps": [{"step": "Ru(MeCp)2(g) → Ru(MeCp)2*", "rev-vdW-DF2": [-1.3, 0.0, 3.7, 3.7, 3.6], "r²SCAN+rVV10": [-1.64, 0.0, 3.7, 3.7, 3.6], "optB88-vdW": [-1.27, 0.0, 3.7, 3.7, 3.6], "RPBE": [0.49, 0.49, -5.9, -4.9, -4.1]}, {"step": "Ru(MeCp)2* → Ru(cyclo[C(CH2)CHCHCHCH])(MeCp)* + H*", "rev-vdW-DF2": [-1.96, 0.43, 9.8, 10.5, 10.9], "r²SCAN+rVV10": [-2.13, 0.41, 10.1, 10.7, 11.1], "optB88-vdW": [-1.8, 0.55, 8.6, 9.5, 10.1], "RPBE": [-0.96, 0.7, 7.0, 8.1, 8.9], "bonds_at_the_saddle": "C–H 1.44 Å", "log10_prefactor": 14.3}, {"step": "Ru(cyclo[C(CH2)CHCHCHCH])(MeCp)* → Ru(MeCp)* + cyclo[C(CH2)CHCHCHCH]*", "rev-vdW-DF2": [0.05, 12.6, 12.7, 12.8], "r²SCAN+rVV10": [-0.92, 0.05, 12.6, 12.7, 12.8], "optB88-vdW": [-0.96, 0.0, 13.0, 13.1, 13.1], "RPBE": [-1.08, 0.11, 12.0, 12.2, 12.4], "bonds_at_the_saddle": "Ru–C 2.47 Å", "log10_prefactor": 13.2}, {"step": "Ru(MeCp)* → Ru(cyclo[C(CH2)CHCHCHCH])* + H*", "rev-vdW-DF2": [-0.07, 0.76, 5.6, 6.7, 7.6], "r²SCAN+rVV10": [-0.21, 0.75, 5.7, 6.8, 7.6], "optB88-vdW": [0.14, 0.87, 4.4, 5.8, 6.7], "RPBE": [0.47, 1.12, 1.8, 3.6, 4.9], "bonds_at_the_saddle": "C–H 1.58 Å", "log10_prefactor": 13.4}, {"step": "Ru(cyclo[C(CH2)CHCHCHCH])* → Ru* + cyclo[C(CH2)CHCHCHCH]*", "note": "Its top is the highest of several saddles.", "rev-vdW-DF2": [-0.51, 0.46, 8.4, 9.2, 9.7], "r²SCAN+rVV10": [-0.44, 0.58, 7.1, 8.1, 8.8], "optB88-vdW": [-0.52, 0.46, 8.4, 9.2, 9.7], "RPBE": [-0.16, 0.91, 3.7, 5.3, 6.4], "bonds_at_the_saddle": "Ru–C 2.29 Å", "log10_prefactor": 13.3}, {"step": "cyclo[C(CH2)CHCHCHCH]* → cyclo[C(CH)CHCHCHCH]* + H*", "times": "2", "rev-vdW-DF2": [0.16, 0.71, 6.9, 7.9, 8.7], "r²SCAN+rVV10": [0.09, 0.68, 7.2, 8.3, 9.0], "optB88-vdW": [0.31, 0.84, 5.5, 6.8, 7.7], "RPBE": [0.31, 0.84, 5.5, 6.8, 7.7], "bonds_at_the_saddle": "C–H 1.62 Å", "log10_prefactor": 14.2}, {"step": "cyclo[C(CH)CHCHCHCH]* → cyclo[C(C)CHCHCHCH]* + H*", "times": "2", "rev-vdW-DF2": [-0.27, 0.37, 10.2, 10.8, 11.1], "r²SCAN+rVV10": [-0.32, 0.36, 10.3, 10.8, 11.2], "optB88-vdW": [-0.22, 0.42, 9.7, 10.3, 10.8], "RPBE": [-0.23, 0.4, 9.9, 10.5, 10.9], "bonds_at_the_saddle": "C–H 1.60 Å", "log10_prefactor": 14.0}, {"step": "cyclo[C(C)CHCHCHCH]* → cyclo[C(C)CCHCHCH]* + H*", "times": "2", "rev-vdW-DF2": [0.26, 0.84, 5.8, 7.1, 8.0], "r²SCAN+rVV10": [0.22, 0.84, 5.8, 7.1, 8.1], "optB88-vdW": [0.33, 0.91, 5.1, 6.5, 7.5], "RPBE": [0.34, 0.91, 5.0, 6.5, 7.5], "bonds_at_the_saddle": "C–H 1.65 Å", "log10_prefactor": 14.5}, {"step": "cyclo[C(C)CCHCHCH]* → CCHCHCHCC*", "times": "2", "rev-vdW-DF2": [-0.43, 0.79, 5.7, 7.2, 8.3], "r²SCAN+rVV10": [-0.51, 0.86, 5.1, 6.7, 7.8], "optB88-vdW": [-0.42, 0.69, 6.8, 8.1, 9.0], "RPBE": [-0.47, 0.46, 9.3, 10.2, 10.8], "bonds_at_the_saddle": "C–C 1.97 Å", "log10_prefactor": 14.2}, {"step": "CCHCHCHCC* → CCHCHCHC* + C*", "times": "2", "rev-vdW-DF2": [-0.71, 0.91, 3.8, 5.5, 6.6], "r²SCAN+rVV10": [-0.85, 1.0, 2.9, 4.7, 6.0], "optB88-vdW": [-0.72, 0.81, 4.9, 6.4, 7.4], "RPBE": [-0.7, 0.65, 6.6, 7.8, 8.6], "bonds_at_the_saddle": "C–C 2.04 Å", "log10_prefactor": 13.5}, {"step": "CCHCHCHC* → CCHCCHC* + H*", "times": "2", "rev-vdW-DF2": [0.57, 1.16, 2.6, 4.5, 5.8], "r²SCAN+rVV10": [0.56, 1.18, 2.4, 4.2, 5.6], "optB88-vdW": [0.7, 1.29, 1.2, 3.3, 4.8], "RPBE": [0.69, 1.28, 1.4, 3.4, 4.9], "bonds_at_the_saddle": "C–H 1.55 Å", "log10_prefactor": 14.6}, {"step": "CCHCCHC* → CCHC* + CHC*", "times": "2", "rev-vdW-DF2": [0.12, 1.18, 1.5, 3.7, 5.2], "r²SCAN+rVV10": [0.03, 1.19, 1.4, 3.6, 5.1], "optB88-vdW": [0.18, 1.19, 1.4, 3.5, 5.0], "RPBE": [0.13, 1.2, 1.3, 3.5, 5.0], "bonds_at_the_saddle": "C–C 2.12 Å", "log10_prefactor": 14.0}, {"step": "CHC* → CH* + C*", "times": "2", "rev-vdW-DF2": [-0.3, 1.04, 2.1, 3.9, 5.3], "r²SCAN+rVV10": [-0.41, 1.07, 1.8, 3.7, 5.1], "optB88-vdW": [-0.32, 1.03, 2.2, 4.0, 5.4], "RPBE": [-0.26, 1.05, 2.0, 3.9, 5.2], "bonds_at_the_saddle": "C–C 2.12 Å", "log10_prefactor": 13.1}, {"step": "CH* → C* + H*", "times": "2", "rev-vdW-DF2": [0.05, 0.84, 5.2, 6.6, 7.6], "r²SCAN+rVV10": [-0.04, 0.82, 5.4, 6.8, 7.8], "optB88-vdW": [0.11, 0.9, 4.6, 6.1, 7.2], "RPBE": [0.12, 0.9, 4.7, 6.2, 7.2], "bonds_at_the_saddle": "C–H 1.62 Å", "log10_prefactor": 14.1}, {"step": "CCHC* + H* → CHCHC*", "times": "2", "rev-vdW-DF2": [-0.09, 0.56, 7.3, 8.3, 9.1], "r²SCAN+rVV10": [-0.06, 0.6, 6.9, 8.0, 8.8], "optB88-vdW": [-0.17, 0.56, 7.3, 8.4, 9.1], "RPBE": [-0.14, 0.56, 7.3, 8.4, 9.1], "bonds_at_the_saddle": "C–H 1.67 Å", "log10_prefactor": 13.3}, {"step": "CHCHC* + C* → CCHCHC*", "times": "2", "rev-vdW-DF2": [-0.28, 1.02, 2.0, 3.9, 5.3], "r²SCAN+rVV10": [-0.14, 1.16, 0.5, 2.7, 4.2], "optB88-vdW": [-0.3, 1.04, 1.8, 3.8, 5.1], "RPBE": [-0.34, 1.01, 2.1, 4.0, 5.4], "bonds_at_the_saddle": "C–C 2.00 Å", "log10_prefactor": 12.9}, {"step": "C* + O* → CO*", "times": "4", "rev-vdW-DF2": [0.25, 2.28, -10.4, -6.1, -3.2], "r²SCAN+rVV10": [0.44, 2.51, -12.7, -8.1, -4.8], "optB88-vdW": [0.18, 2.3, -10.6, -6.3, -3.3], "RPBE": [-0.21, 2.21, -9.6, -5.5, -2.6], "bonds_at_the_saddle": "C–O 1.77 Å", "log10_prefactor": 13.9}, {"step": "CO* + O* → CO2*", "times": "4", "rev-vdW-DF2": [1.39, 1.67, -4.9, -1.8, 0.4], "r²SCAN+rVV10": [1.45, 1.85, -6.7, -3.3, -0.9], "optB88-vdW": [1.46, 1.68, -5.0, -1.9, 0.3], "RPBE": [1.5, 1.68, -4.9, -1.8, 0.3], "bonds_at_the_saddle": "O–C 1.69 Å", "log10_prefactor": 12.9}, {"step": "CO2* → CO2(g)", "times": "4", "rev-vdW-DF2": [0.5, 0.5, 10.9, 11.8, 12.4], "r²SCAN+rVV10": [0.74, 0.74, 8.3, 9.7, 10.6], "optB88-vdW": [0.45, 0.45, 11.4, 12.2, 12.8], "RPBE": [-0.37, 0.0, 13.0, 13.1, 13.1], "log10_prefactor": 16.2}, {"step": "2 H* → H2*, with no saddle by assumption", "times": "5", "note": "Many starts of H2* fell apart as they relaxed on the learned potential PET-MAD, so the simulation lets it split and rejoin with no saddle, beside any path that has one. DFT didn't test that.", "reaction_energy_eV": {"rev-vdW-DF2": 0.71, "r²SCAN+rVV10": 0.77, "optB88-vdW": 0.67, "RPBE": 0.66}}, {"step": "H2* → H2(g)", "times": "5", "rev-vdW-DF2": [0.52, 0.52, 9.1, 9.9, 10.5], "r²SCAN+rVV10": [0.69, 0.69, 7.3, 8.5, 9.3], "optB88-vdW": [0.44, 0.44, 9.9, 10.6, 11.1], "RPBE": [0.28, 0.28, 11.6, 12.0, 12.3], "log10_prefactor": 14.5}, {"step": "Ru* → Ru(s)", "reaction_energy_eV": {"rev-vdW-DF2": -1.34, "r²SCAN+rVV10": -1.37, "optB88-vdW": -1.26, "RPBE": -1.24}}]}, {"dose": "N2O", "sum": "2 CCHCHC* + 24 N2O(g) → 8 CO2(g) + 2 H2(g) + 24 N2(g) + 8 O*", "steps": [{"step": "CCHCHC* → CHCHC* + C*", "times": "2", "rev-vdW-DF2": [0.28, 1.3, -0.4, 1.9, 3.6], "r²SCAN+rVV10": [0.14, 1.3, -0.4, 2.0, 3.6], "optB88-vdW": [0.3, 1.33, -0.7, 1.7, 3.4], "RPBE": [0.34, 1.35, -1.0, 1.5, 3.2], "bonds_at_the_saddle": "C–C 2.00 Å", "log10_prefactor": 13.4}, {"step": "N2O(g) → N2O*", "times": "24", "rev-vdW-DF2": [-1.25, 0.0, 5.1, 5.0, 5.0], "r²SCAN+rVV10": [-1.47, 0.0, 5.1, 5.0, 5.0], "optB88-vdW": [-1.22, 0.0, 5.1, 5.0, 5.0], "RPBE": [-0.2, 0.0, 3.6, 3.3, 3.1]}, {"step": "CHCHC* → CCHC* + H*", "times": "2", "rev-vdW-DF2": [0.09, 0.65, 7.6, 8.6, 9.3], "r²SCAN+rVV10": [0.06, 0.66, 7.5, 8.5, 9.2], "optB88-vdW": [0.17, 0.73, 6.7, 7.9, 8.7], "RPBE": [0.14, 0.7, 7.0, 8.1, 8.9], "bonds_at_the_saddle": "C–H 1.67 Å", "log10_prefactor": 14.3}, {"step": "CCHC* → CHC* + C*", "times": "2", "rev-vdW-DF2": [-0.33, 0.91, 4.3, 5.9, 7.1], "r²SCAN+rVV10": [-0.47, 0.86, 4.7, 6.3, 7.4], "optB88-vdW": [-0.3, 0.95, 3.9, 5.6, 6.8], "RPBE": [-0.27, 0.96, 3.7, 5.5, 6.7], "bonds_at_the_saddle": "C–C 1.90 Å", "log10_prefactor": 13.9}, {"step": "N2O* → N2* + O*", "times": "24", "rev-vdW-DF2": [-2.83, 0.04, 12.1, 12.2, 12.2], "r²SCAN+rVV10": [-2.99, 0.02, 12.3, 12.3, 12.4], "optB88-vdW": [-2.95, 0.04, 12.1, 12.2, 12.2], "RPBE": [-3.04, 0.08, 11.7, 11.9, 12.0], "bonds_at_the_saddle": "N–O 1.43 Å", "log10_prefactor": 12.6}, {"step": "CHC* → CH* + C*", "times": "2", "values": "as above"}, {"step": "N2* → N2(g)", "times": "24", "rev-vdW-DF2": [0.74, 0.74, 8.0, 9.2, 10.1], "r²SCAN+rVV10": [0.84, 0.84, 7.0, 8.4, 9.3], "optB88-vdW": [0.73, 0.73, 8.1, 9.3, 10.2], "RPBE": [0.31, 0.31, 12.6, 13.0, 13.1], "log10_prefactor": 15.8}, {"step": "CH* → C* + H*", "times": "2", "values": "as above"}, {"step": "C* + O* → CO*", "times": "8", "values": "as above"}, {"step": "CO* + O* → CO2*", "times": "8", "values": "as above"}, {"step": "CO2* → CO2(g)", "times": "8", "values": "as above"}, {"step": "2 H* → H2*, with no saddle by assumption", "times": "2", "values": "as above"}, {"step": "H2* → H2(g)", "times": "2", "values": "as above"}]}]}, "competing_reactions": {"fastest_steps_of_each_reactant_and_ligand": {"Ru(MeCp)2*": [{"step": "Ru(MeCp)2* → Ru(cyclo[C(CH2)CHCHCHCH])(MeCp)* + H*", "values": "as above"}, {"step": "Ru(MeCp)2* → Ru(MeCp)2(g)", "rev-vdW-DF2": [1.3, 1.3, 3.5, 5.9, 7.5], "r²SCAN+rVV10": [1.64, 1.64, -0.1, 2.9, 5.0], "optB88-vdW": [1.27, 1.27, 3.9, 6.2, 7.8], "RPBE": [-0.49, 0.0, 13.0, 13.1, 13.1], "log10_prefactor": 17.3}, {"step": "Ru(MeCp)2* + O* → Ru(MeCp)* + cyclo[C(CH3)(O)CHCHCHCH]*", "note": "Its top isn't a converged saddle, but is held where a learned potential's was.", "rev-vdW-DF2": [-0.83, 2.6, 4.4, 5.7], "r²SCAN+rVV10": [-0.84, 1.05, 1.3, 3.4, 4.8], "optB88-vdW": [-0.84, 0.74, 4.6, 6.1, 7.1], "RPBE": [-0.42, 0.53, 6.9, 8.0, 8.7], "log10_prefactor": 12.6}], "N2O*": [{"step": "N2O* → NO* + N*", "rev-vdW-DF2": [-2.16, 0.07, 12.2, 12.3, 12.4], "r²SCAN+rVV10": [-2.24, 0.1, 11.9, 12.1, 12.2], "optB88-vdW": [-2.15, 0.07, 12.2, 12.4, 12.4], "RPBE": [-2.19, 0.05, 12.4, 12.5, 12.5], "bonds_at_the_saddle": "N–N 1.62 Å", "log10_prefactor": 12.9}, {"step": "N2O* → N2* + O*", "values": "as above"}, {"step": "N2O* → N2O(g)", "rev-vdW-DF2": [1.25, 1.25, 3.3, 5.6, 7.2], "r²SCAN+rVV10": [1.47, 1.47, 1.0, 3.7, 5.6], "optB88-vdW": [1.22, 1.22, 3.7, 5.9, 7.5], "RPBE": [0.2, 0.2, 13.0, 13.1, 13.1], "log10_prefactor": 16.6}], "(MeCp)*": [{"step": "(MeCp)* → cyclo[C(CH2)CHCHCHCH]* + H*", "rev-vdW-DF2": [-0.59, 0.21, 11.7, 11.9, 12.0], "r²SCAN+rVV10": [-0.67, 0.18, 12.0, 12.1, 12.3], "optB88-vdW": [-0.52, 0.29, 10.8, 11.1, 11.4], "RPBE": [-0.42, 0.35, 10.2, 10.7, 11.0], "bonds_at_the_saddle": "C–H 1.46 Å", "log10_prefactor": 13.7}, {"step": "(MeCp)* + O* → cyclo[C(CH2)CHCHCHCH]* + OH*", "rev-vdW-DF2": [0.14, 1.25, 0.6, 2.7, 4.2], "r²SCAN+rVV10": [0.14, 1.34, -0.4, 1.9, 3.5], "optB88-vdW": [0.17, 1.32, -0.1, 2.1, 3.7], "RPBE": [0.25, 1.36, -0.6, 1.7, 3.3], "bonds_at_the_saddle": "C–H 1.38 Å, H–O 1.35 Å", "log10_prefactor": 13.7}]}, "the_precursor_alone": {"about": "One dose and purge of the precursor on the clean face at 400 °C, in rev-vdW-DF2's simulation.", "gases_given_off_less_taken_up_per_nm2": {"H2(g)": 5.3, "Ru(MeCp)2(g)": -1.5}, "left_on_each_nm2": {"CCHCHCHC*": 2.9, "CCHCHC*": 0.69, "CCHC*": 0.17}, "one_of_its_routes": "Ru(MeCp)2(g) → Ru(s) + 2 CCHCHCHC* + 1/2 CCHCHC* + 7/2 H2(g)", "steps": [{"step": "Ru(MeCp)2(g) → Ru(MeCp)2*", "values": "as above"}, {"step": "Ru(MeCp)2* → Ru(cyclo[C(CH2)CHCHCHCH])(MeCp)* + H*", "values": "as above"}, {"step": "Ru(cyclo[C(CH2)CHCHCHCH])(MeCp)* → Ru(MeCp)* + cyclo[C(CH2)CHCHCHCH]*", "values": "as above"}, {"step": "Ru(MeCp)* → Ru(cyclo[C(CH2)CHCHCHCH])* + H*", "values": "as above"}, {"step": "Ru(cyclo[C(CH2)CHCHCHCH])* → Ru* + cyclo[C(CH2)CHCHCHCH]*", "values": "as above"}, {"step": "cyclo[C(CH2)CHCHCHCH]* → cyclo[C(CH)CHCHCHCH]* + H*", "times": "2", "values": "as above"}, {"step": "cyclo[C(CH)CHCHCHCH]* → cyclo[C(C)CHCHCHCH]* + H*", "times": "2", "values": "as above"}, {"step": "cyclo[C(C)CHCHCHCH]* → cyclo[C(C)CCHCHCH]* + H*", "times": "2", "values": "as above"}, {"step": "cyclo[C(C)CCHCHCH]* → CCHCHCHCC*", "times": "2", "values": "as above"}, {"step": "CCHCHCHCC* → CCHCHCHC* + C*", "times": "2", "values": "as above"}, {"step": "C* + H* → CH*", "times": "1/2", "rev-vdW-DF2": [-0.05, 0.79, 4.9, 6.4, 7.5], "r²SCAN+rVV10": [0.04, 0.86, 4.2, 5.8, 7.0], "optB88-vdW": [-0.11, 0.79, 5.0, 6.4, 7.5], "RPBE": [-0.12, 0.78, 5.1, 6.6, 7.6], "bonds_at_the_saddle": "C–H 1.62 Å", "log10_prefactor": 13.4}, {"step": "CH* + C* → CHC*", "times": "1/2", "rev-vdW-DF2": [0.3, 1.35, -1.4, 1.1, 2.9], "r²SCAN+rVV10": [0.41, 1.48, -2.8, 0.0, 1.9], "optB88-vdW": [0.32, 1.36, -1.5, 1.1, 2.8], "RPBE": [0.26, 1.31, -0.9, 1.5, 3.2], "bonds_at_the_saddle": "C–C 2.12 Å", "log10_prefactor": 13.0}, {"step": "CHC* + C* → CCHC*", "times": "1/2", "rev-vdW-DF2": [0.33, 1.23, 0.0, 2.3, 3.9], "r²SCAN+rVV10": [0.47, 1.34, -1.1, 1.4, 3.1], "optB88-vdW": [0.3, 1.25, -0.1, 2.2, 3.8], "RPBE": [0.27, 1.23, 0.1, 2.3, 3.9], "bonds_at_the_saddle": "C–C 1.90 Å", "log10_prefactor": 13.1}, {"step": "CCHC* + H* → CHCHC*", "times": "1/2", "values": "as above"}, {"step": "CHCHC* + C* → CCHCHC*", "times": "1/2", "values": "as above"}, {"step": "2 H* → H2*, with no saddle by assumption", "times": "7/2", "values": "as above"}, {"step": "H2* → H2(g)", "times": "7/2", "values": "as above"}, {"step": "Ru* → Ru(s)", "values": "as above"}]}, "by_thermodynamics": {"about": "Each reactant's most favourable overall reaction by itself or with the film, whatever its rate, among the calculated solids and this network's gases, by rev-vdW-DF2's free energy at 300 °C.", "Ru(MeCp)2": {"reaction": "Ru(MeCp)2(g) → Ru(s) + 17/2 C(s) + 7/2 CH4(g)", "electronic energy, and free energy at 200, 300 and 400 °C with each gas at 1 bar, in eV": {"rev-vdW-DF2": [-4.5, -6.02, -6.3, -6.57], "r²SCAN+rVV10": [-4.58, -6.1, -6.38, -6.65], "optB88-vdW": [-4.69, -6.21, -6.49, -6.76], "RPBE": [-3.43, -4.95, -5.23, -5.5]}, "agreement": "The functionals agree on the sign at 300 °C, where they differ by up to 1.26 eV, or 21% of its mean size."}, "N2O": {"reaction": "1/2 Ru(s) + N2O(g) → 1/2 RuO2(s) + N2(g)", "electronic energy, and free energy at 200, 300 and 400 °C with each gas at 1 bar, in eV": {"rev-vdW-DF2": [-2.04, -1.99, -1.97, -1.95], "r²SCAN+rVV10": [-2.28, -2.23, -2.21, -2.2], "optB88-vdW": [-2.26, -2.21, -2.19, -2.17], "RPBE": [-1.65, -1.6, -1.58, -1.56]}, "agreement": "The functionals agree on the sign at 300 °C, where they differ by up to 0.63 eV, or 32% of its mean size."}}, "decomposition_in_the_gas": {"method": "Single points in Gaussian bases in our DFT code, on PBE0-D3(BJ) structures, for the single steps that a search with the learned potential OrbMol-v2 found likeliest. Saddles have transition-state theory's rates, and bonds that break without one a ceiling, from rejoining at every collision. The rates are for 10 Pa of the vapour in 100 Pa of N2, and are forward ones alone, so less is lost where the products rejoin. Surfaces, chains and routes of several steps aren't counted, and can be far faster. Against 5 measured rates of silanes' and aluminium alkyls' eliminations at high pressure, the rates were off by a mean factor of 18.1 in ωB97M-V, 19.8 in PBE0-D3(BJ) and 86.0 in r²SCAN-D4. As free-energy barriers, in ωB97M-V, 8 differences between them of over 0.2 eV (0.68 on average) were 29% off, and 100% had the right sign. So ωB97M-V missed our pass mark (tenfold, with differences under 50% off and 85% right in sign). No transition metal's rate was checked, nor the slowing at low pressure. These rates aren't in the simulation.", "Ru(MeCp)2": {"fastest_at_400_°C": "Ru(MeCp)2 → Ru(cyclo[C(CH2)CHCHCHCH])(MeCp) + H", "log10 of a ceiling on the calculated channels' forward rate per second at 200, 300 and 400 °C": {"ωB97M-V": [-26.0, -18.5, -13.2], "PBE0-D3(BJ)": [-24.1, -16.9, -11.9], "r²SCAN-D4": [-22.9, -16.0, -11.0], "ωB97M(2)": [-25.9, -18.4, -13.2], "CCSD(T)": [-25.8, -18.4, -13.1]}}, "N2O": {"fastest_at_400_°C": "N2O → N2 + O", "doubts": ["Some of these results are doubtful; see the notes after them."], "log10 of a ceiling on the calculated channels' forward rate per second at 200, 300 and 400 °C": {"ωB97M-V": [-8.2, -5.2, -3.2], "PBE0-D3(BJ)": [-12.3, -8.5, -5.9], "r²SCAN-D4": [-14.2, -10.2, -7.3], "ωB97M(2)": [-8.5, -5.5, -3.4], "CCSD(T)": [-7.4, -4.6, -2.6]}, "notes_on_the_results": {"doubts": ["The fastest channel, N2O → N2 + O, needs a change of spin, so its real rate may be lower by many powers of ten."]}}}}, "simulated_growth": {"about": "Simulated every 25 °C. Growth is the metal's atoms a nm² in the last cycle, and counts from 0.15. It's unlimited, as in chemical vapour deposition, if it's over 30 or if a dose of the precursor by itself still deposits over a quarter as much after 200 to 1,900 s of it, on the shared steps, which lack any traps or routes that this cycle's add. That deposit may then still be changing, by tenfold or more. What one reactant deposits otherwise is named at about that share, and etching is a net loss of the metal. Such rates assume an endless supply of gas. Self-limited growth needn't be saturated, since the cycle may clear the residues that stop a reactant by itself. A window is where growth is self-limited, the metal's share of the deposit is within 9 at.% of the film's, the precursor doesn't go on depositing with its residues, and no foreign solid is named. One is named only if it's favoured at the end of every dose (in unlimited growth, of the precursor's), among the elements and the incomplete set of compounds, nearly all binary, that were calculated. The face also has to hold over one atom a nm² of each of its foreign elements, even if only in whole ligands, so a solid may be favoured within a window too. Of several, the one that gains most for each of its atoms is named, though another may be more stable. Where the cycles swing, and no solid passes that test in all of them, one that passes it in over half of them is named. All four functionals put every checked deposition from a halide, a carbonyl or RuO4 too far uphill, by about half of its enthalpy's mean size, so a lack of growth, or etching, may be false even where they agree.", "doubt": "The precursor's carbon has no sink in the model's main runs, so any that stays shuts the face, and limits the growth by assumption. A lack of deposition by the precursor alone, or a window's upper end, is therefore no sign that it's stable. In the other limit, if its carbon can also become graphite with no barrier, which may be too easy, the precursor alone first goes on depositing at 375 °C in rev-vdW-DF2. Only bare C atoms and chains become graphite, so any other fragments can jam the face, and delay that by over 100 K. Whether rev-vdW-DF2 has a window rests on which adsorbates are assumed to crowd each other.", "rev-vdW-DF2": {"outcomes": {"50 to 275 °C": "no growth of Ru, with solid C favoured", "300 °C": "self-limited growth, with solid C favoured", "325 to 575 °C": "self-limited growth", "600 °C": "no growth of Ru", "625 to 650 °C": "etching"}, "°C": [100, 150, 200, 250, 300, 350, 400], "Ru in a cycle": [0, 0, 0, 0, 0.69, 1.6, 1.8], "Ru from the precursor alone, with no sink for its carbon": [0, 0, 0, 0, 0, 0, 0], "Ru from the precursor alone, if its residues can form solids, and its carbon graphite, with no barrier": [0, 0, 0, 0, 0, 0, 1.8], "where_the_layer_swings_from_cycle_to_cycle_so_that_the_last_ones'_mean_is_given": "300 °C", "C left in broken ligands by its first dose": [16, 17, 18, 18, 18, 18, 18], "at_275_°C_where_the_cycles_give_no_growth": {"left_on_each_nm2": {"O*": 14, "CCHCCHC*": 1.8, "CCHCHC*": 0.95, "CCHCHCHC*": 0.95}}}, "r²SCAN+rVV10": {"outcomes": {"50 to 300 °C": "no growth of Ru, with solid C favoured", "325 °C": "self-limited growth, with solid C favoured", "350 to 650 °C": "self-limited growth"}, "°C": [100, 150, 200, 250, 300, 350, 400], "Ru in a cycle": [0, 0, 0, 0, 0.042, 1.5, 1.6], "Ru from the precursor alone, with no sink for its carbon": [0, 0, 0, 0, 0, 0, 0], "Ru from the precursor alone, if its residues can form solids, and its carbon graphite, with no barrier": [0, 0.013, 0, 0, 0, 0, 0], "C left in broken ligands by its first dose": [18, 18, 17, 18, 18, 18, 18], "at_300_°C_where_the_cycles_give_no_growth": {"left_on_each_nm2": {"O*": 13, "CCHCHC*": 3.3, "CCHCHCHC*": 0.57, "CCHC*": 0.13}, "most_limiting_step": "C* + O* → CO*, in the dose and purge of N2O. Its barrier on the bare face is 2.51 eV. Made ten times faster both ways, it raises the growth a few cycles later from 0.042 to 0.47, the most of 32 tried that pile up no residue. Over the last 20 of 200 more cycles the mean growth is 0.47 with that haste, and 0.042 without."}}, "optB88-vdW": {"outcomes": {"50 to 275 °C": "no growth of Ru, with solid C favoured", "300 °C": "self-limited growth, with solid C favoured", "325 to 575 °C": "self-limited growth", "600 to 650 °C": "etching"}, "°C": [100, 150, 200, 250, 300, 350, 400], "Ru in a cycle": [0, 0, 0, 0.028, 0.68, 1.6, 1.7], "Ru from the precursor alone, with no sink for its carbon": [0, 0, 0, 0, 0, 0, 0], "Ru from the precursor alone, if its residues can form solids, and its carbon graphite, with no barrier": [0, 0, 0, 0, 0, 0, 2.2], "earlier_cycles_that_did_grow_where_the_last_doesn't,_if_ten_or_more": {"275 °C": 10}, "C left in broken ligands by its first dose": [16, 16, 17, 18, 18, 18, 17], "at_275_°C_where_the_cycles_give_no_growth": {"left_on_each_nm2": {"O*": 11, "CCHCHC*": 3.1, "CCHCHCHC*": 0.51, "C*": 0.49}, "most_limiting_step": "C* + O* → CO*, in the dose and purge of N2O. Its barrier on the bare face is 2.30 eV. Made ten times faster both ways, it raises the growth a few cycles later from 0.15 to 0.91, the most of 33 tried that pile up no residue. Over the last 20 of 200 more cycles the mean growth is 0.91 with that haste, and 0.15 without."}}, "RPBE": {"outcomes": {"50 to 500 °C": "no growth of Ru", "525 to 650 °C": "etching"}, "°C": [100, 150, 200, 250, 300, 350, 400], "Ru in a cycle": [0, 0, 0, 0, 0, 0, -0.013], "Ru from the precursor alone, with no sink for its carbon": [0, 0, 0, 0, 0, 0, 0], "Ru from the precursor alone, if its residues can form solids, and its carbon graphite, with no barrier": [0, 0, 0, 0, 0, 0, 0], "C left in broken ligands by its first dose": [0, 0, 0, 0, 0, 0, 0], "at_400_°C_where_the_cycles_give_no_growth": {"left_on_each_nm2": {"O*": 8.9}}}, "rev-vdW-DF2, if every adsorbate crowds every other": {"50 to 375 °C": "no growth of Ru, with solid C favoured", "400 °C": "no growth of Ru, with solid RuO2 favoured", "425 to 450 °C": "self-limited growth, with solid C favoured", "475 °C": "no growth of Ru, with solid RuO2 favoured", "500 °C": "etching, with solid RuO2 favoured", "525 to 650 °C": "etching"}}, "one_simulated_cycle": {"about": "Cycle 5 of rev-vdW-DF2's simulation at 375 °C, on each nm². Only the largest amounts are given.", "doses": [{"dose": "Ru(MeCp)2", "gases_given_off_less_taken_up": {"H2(g)": 7.9, "CO2(g)": 2.7, "CO(g)": 1.9, "Ru(MeCp)2(g)": -1.7, "HCN(g)": 0.47, "H2O(g)": 0.17}, "left_after_its_purge": {"O*": 6.1, "CCHCHC*": 3.2, "C*": 0.45, "CCHC*": 0.4, "CCHCCHC*": 0.19, "CCHCHCHC*": 0.051}}, {"dose": "N2O", "gases_given_off_less_taken_up": {"N2O(g)": -39, "N2(g)": 38, "CO2(g)": 15, "H2(g)": 3.7, "NO(g)": 0.48, "CO(g)": 0.39, "H2O(g)": 0.08}, "left_after_its_purge": {"O*": 14, "CN*": 0.47}}]}, "simulated_window_up_to_400_°C": {"rev-vdW-DF2": "325 to 400 °C", "r²SCAN+rVV10": "350 to 400 °C", "optB88-vdW": "325 to 400 °C", "RPBE": "none", "agreement": "The functionals disagree on whether there is one.", "rev-vdW-DF2, if every adsorbate crowds every other": "none", "what the precursor's own deposition leaves of each window if its carbon can also become graphite with no barrier": {"rev-vdW-DF2": "325 to 350 °C", "r²SCAN+rVV10": "350 to 400 °C", "optB88-vdW": "325 to 350 °C"}, "caveat": "Within rev-vdW-DF2's window, a long dose of the precursor by itself favours solid C. It might go on decomposing on that solid, which the model can't show, so a real window may end far lower.", "solids_within_a_cycle": "At 375 °C rev-vdW-DF2 favours solid C after Ru(MeCp)2, by 0.73 eV an atom; and RuO2 after N2O, by 0.05 eV an atom. The model keeps such atoms on top, for another dose to remove, so a real film may be less pure, or that solid.", "self-limited growth, without the window's other conditions": {"rev-vdW-DF2": "300 to 400 °C", "r²SCAN+rVV10": "325 to 400 °C", "optB88-vdW": "300 to 400 °C", "RPBE": "none"}}}